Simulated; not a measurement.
{"formula": "V3W3Cr", "space_group": "P-1", "property": "Bader charges", "method": {"name": "r²SCAN, with Bader's analysis of the density", "program": "our DFT code", "known_error": "In our tests on over 100 crystals, our DFT code's and VASP's mean charges of an element differed by 0.01 e in the median, and by about 0.3 e at most, in perchlorates, where our DFT code's match a calculation with all the electrons."}, "notes": ["Sites are numbered by element in the order of the structure's list, and are given only where an element's atoms differ by 0.05 e or more.", "A Bader charge is not an oxidation state: in a salt it's usually smaller, and in an alloy it also counts how the atoms share the space.", "Our own script averages the atoms' charges, and gives any maximum of the density on a bond between two like atoms of a non-metal or metalloid to those atoms.", "Electrons between the atoms, as in an electride, count as an atom's unless the density has a maximum there.", "The values leave out spin–orbit coupling.", "The remaining notes are on the crystal's structure and ground state.", "r²SCAN puts the magnetic metals Cr, Fe and Co too low in energy beside many of their compounds, so one that has been made can seem unstable, most of all where that element is among its competing phases."], "structure": {"cell": {"a": 5.066, "b": 6.605, "c": 6.65, "alpha": 99.01, "beta": 102.48, "gamma": 109.9}, "sites": [["V", "2i", 0.062, 0.4619, 0.3153], ["V", "2i", 0.2169, 0.3935, 0.9688], ["V", "2i", 0.3578, 0.82, 0.1016], ["W", "2i", 0.0705, 0.9629, 0.8238], ["W", "2i", 0.2156, 0.8868, 0.4647], ["W", "2i", 0.3643, 0.331, 0.6106], ["Cr", "2i", 0.4992, 0.7482, 0.7526]], "relaxed_in": "r²SCAN", "starting_structure": "a calculated one from the Alexandria database"}, "values": {"mean_charges_e": {"V": 0.56, "W": -0.56, "Cr": 0.02}, "charges_of_unlike_sites_e": {"V1": 0.58, "V2": 0.49, "V3": 0.6, "W1": -0.65, "W2": -0.44, "W3": -0.6}, "mean_basin_volumes_Å3": {"V": 11.2, "W": 17.7, "Cr": 12.3}}, "ground_state": {"method": "r²SCAN", "program": "our DFT code", "energy_above_hull_meV_per_atom": 64, "magnetic_order": "none"}, "run_times": {"this_property": ["Our DFT code, r²SCAN single point with Bader charges (14 atoms, 540 k-points): 1.9 min on 16 vCPUs (Intel Xeon)."]}}